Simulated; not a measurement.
{"formula": "CaSb4O4(SO4)2(OH)2·2H2O", "space_group": "C2/c", "property": "band gap under pressure", "method": {"name": "r²SCAN+rVV10, from cells of slightly less and more volume with the shape and atoms relaxed, at 0 K", "program": "dft", "known_error": "In our tests of r²SCAN on nine mostly stiff crystals without moments, the gap's dE/d ln V was on average 1.0 eV from the measured one and its dE/dP 7 meV per GPa, though a soft crystal's error per GPa can be many times that."}, "notes": ["Its molecules, chains or layers are only weakly bound to one another, so the modulus, and any slope per GPa, is rough.", "The slopes leave out spin–orbit coupling, which can change them.", "The remaining notes are on the crystal's structure and ground state.", "The gap in r²SCAN+rVV10 is typically 20 to 30% too narrow, by our tests."], "structure": {"cell": {"a": 24.43, "b": 5.539, "c": 10.154, "beta": 95.03}, "sites": [["Ca", "4e", 0, 0.1894, 0.25], ["Sb", "8f", 0.1838, 0.05, 0.238], ["Sb", "8f", 0.2068, 0.5012, 0.4909], ["H", "8f", 0.0522, 0.4068, 0.6058], ["H", "8f", 0.0545, 0.3421, 0.7577], ["H", "8f", 0.1199, 0.422, 0.2188], ["S", "8f", 0.0788, 0.0194, 0.4779], ["O", "8f", 0.0468, 0.1364, 0.8813], ["O", "8f", 0.0557, 0.4764, 0.6951], ["O", "8f", 0.06, 0.2711, 0.4511], ["O", "8f", 0.0712, 0.0501, 0.1153], ["O", "8f", 0.1389, -0.0013, 0.9609], ["O", "8f", 0.1601, 0.3901, 0.2332], ["O", "8f", 0.2379, 0.1797, 0.3848], ["O", "8f", 0.2385, 0.1818, 0.1113]], "relaxed_in": "r²SCAN+rVV10", "starting_structure": "a measured one from the Crystallography Open Database"}, "values": {"gap_slope_with_pressure_meV_per_GPa": 31.5, "gap_slope_with_log_volume_eV": -1.41, "least_direct_gap_slope_with_log_volume_eV": -1.69, "hydrostatic_bulk_modulus_GPa": 44.7}, "ground_state": {"method": "r²SCAN+rVV10", "program": "dft", "energy_above_hull_meV_per_atom": 0, "band_gap_eV": 4.14, "band_gap_with_spin_orbit_eV": 4.09, "magnetic_order": "none"}, "notes_on_the_results": {"notes": ["With 2% less and more volume (steps of 0.02 in ln V), and the shape and atoms relaxed, the pressure changes by +0.96 and −0.83 GPa, which is a bulk modulus of 44.7 GPa. Each 1% of volume changes a by 0.38%, b by 0.47% and c by 0.13%, and the angles too.", "The r²SCAN+rVV10 gap changes by +30 meV when squeezed and by −27 meV when stretched, so dE/d ln V is −1.41 eV and dE/dP is 31.5 meV per GPa.", "The least direct gap changes by +36 meV when squeezed and by −31 meV when stretched, so its dE/d ln V is −1.69 eV and its dE/dP is 37.7 meV per GPa."]}, "run_times": {"this_property": ["r²SCAN+rVV10 relaxation in a fixed cell, 9 runs (58 atoms, 60 k-points): from 18 s (1 step) to 68 s (9 steps) on 16 vCPUs, summing to 7.1 min.", "r²SCAN+rVV10 single point with band energies, 3 runs (58 atoms, bands at 27 k-points): from 15 s (25 k-points) to 37 s (16 k-points) on 16 vCPUs, summing to 68 s.", "Together these used 2.2 vCPU-hours."]}}